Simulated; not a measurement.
{"formula": "Sc2Pd3Au2", "space_group": "C2/m", "property": "orbital make-up of the electronic states", "method": {"name": "r²SCAN, with Löwdin's projections of the states", "program": "our DFT code", "known_error": "In our tests on 61 crystals, our DFT code and VASP agreed within 0.05 eV on a centre and 1 point on a share nine times in ten, but another choice of orbitals often changes a share by 10 to 60% of itself, and typically moves a centre by 0.1 eV, or by 0.3 for an early metal's d and 0.7 for a metal's p."}, "notes": ["Our DFT code projects the states on free atoms' orbitals, made orthogonal by Löwdin's method, and our own script averages over energy, so counts and shares are approximate.", "A shell's centre is the mean energy of the middle 80% of its filled states, over all its element's atoms, and its marks are the means around their 10% and 90% points. Its count includes its share of the bonds, so a formally empty shell has one too.", "Energies are from the Fermi level, and states are counted down to −12 eV, or −17 for Sc 3d. A shell may have gaps between its marks, so its centre is a mean and needn't be a level. Weight in a distant band can pull a mark far out, and the centre too.", "Densities of states are of both spins, and are converged to about 5%, except beside narrow peaks and in dips. Those at the Fermi level are averaged over about 0.1 eV, so beside a steep edge they take in its tail.", "The rest of the states lies in shells that aren't named, such as most elements' outer s, or in no orbital, as between the atoms. Most metals' empty p shells aren't projected on, so their neighbours' counts and shares take in part of that weight.", "The d shell of Sc is wide enough to take in part of the neighbours' states, so its weight in the filled states and at the Fermi level can be too high.", "These states are calculated without spin–orbit coupling, which would split Au 5d."], "values": {"filled_shells": {"Sc 3d": {"electrons_per_atom": 1.8, "centre_eV": -2.52, "lower_mark_eV": -5.5, "upper_mark_eV": -0.3}, "Pd 4d": {"electrons_per_atom": 9.4, "centre_eV": -2.89, "lower_mark_eV": -4.7, "upper_mark_eV": -1.3}, "Au 5d": {"electrons_per_atom": 9.6, "centre_eV": -4.73, "lower_mark_eV": -5.9, "upper_mark_eV": -2.8}}, "states_at_the_fermi_level_per_eV_per_atom": 0.4, "mean_states_per_eV_per_atom_in_ranges_from_the_fermi_level": {"−1.5 to 0 eV": 0.65, "−0.3 to 0 eV": 0.44, "0 to 0.3 eV": 0.37, "0 to 1.5 eV": 0.37}, "shares_at_the_fermi_level_percent": {"Sc 3d": 45, "Pd 4d": 12, "Au 5d": 3, "the rest": 39}, "states_at_the_fermi_level_per_eV_per_atom_of_its_element": {"Sc 3d": 0.62, "Pd 4d": 0.11, "Au 5d": 0.045}}, "structure": {"cell": {"a": 9.214, "b": 3.929, "c": 6.546, "beta": 96.75}, "sites": [["Sc", "4i", 0.4196, 0, 0.2585], ["Pd", "2a", 0, 0, 0], ["Pd", "4i", 0.2861, 0, 0.8604], ["Au", "4i", 0.1371, 0, 0.4209]], "relaxed_in": "r²SCAN", "starting_structure": "a calculated one from the Alexandria database"}, "ground_state": {"method": "r²SCAN", "program": "our DFT code", "energy_above_hull_meV_per_atom": 43, "magnetic_order": "none"}, "notes_on_the_results": {"notes": ["Within 1.5 eV of the Fermi level the density of states, per eV and atom and averaged over about 0.1 eV, is highest (1.23) at the lower end of that range. Within 1.5 eV of the Fermi level it is lowest (0.26) at +0.45 eV."]}, "run_times": {"this_property": ["Our DFT code, r²SCAN single point with density of states (7 atoms, 600 k-points, 3,240-point k-mesh for the density of states): 43 s on 16 vCPUs (AMD EPYC)."]}}